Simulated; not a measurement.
{"formula": "VRh4CuGa2", "space_group": "P4/mmm", "property": "orbital make-up of the electronic states", "method": {"name": "r²SCAN, with Löwdin's projections of the states", "program": "our DFT code", "known_error": "In our tests on 61 crystals, our DFT code and VASP agreed within 0.05 eV on a centre and 1 point on a share nine times in ten, but another choice of orbitals often changes a share by 10 to 60% of itself, and typically moves a centre by 0.1 eV, or by 0.3 for an early metal's d and 0.7 for a metal's p."}, "notes": ["Our DFT code projects the states on free atoms' orbitals, made orthogonal by Löwdin's method, and our own script averages over energy, so counts and shares are approximate.", "A shell's centre is the mean energy of the middle 80% of its filled states, over all its element's atoms, and its marks are the means around their 10% and 90% points. Its count includes its share of the bonds, so a formally empty shell has one too.", "Energies are from the Fermi level, and states are counted down to −12 eV, or −17 for V 3d, Ga 4s and Ga 4p. A shell may have gaps between its marks, so its centre is a mean and needn't be a level. Weight in a distant band can pull a mark far out, and the centre too.", "Densities of states are of both spins, and are converged to about 5%, except beside narrow peaks and in dips. Those at the Fermi level are averaged over about 0.1 eV, so beside a steep edge they take in its tail.", "The rest of the states lies in shells that aren't named, such as most elements' outer s, or in no orbital, as between the atoms. Most metals' empty p shells aren't projected on, so their neighbours' counts and shares take in part of that weight.", "The remaining notes are on the crystal's structure and ground state.", "r²SCAN can give a metal moments that are too large, or that the real one lacks, and can choose the wrong order."], "caution": "The crystal's structure or ground state is in some doubt; see the notes after the results.", "structure": {"cell": {"a": 4.202, "c": 6.03}, "sites": [["V", "1a", 0, 0, 0], ["Rh", "4i", 0, 0.5, 0.2469], ["Cu", "1d", 0.5, 0.5, 0.5], ["Ga", "1b", 0, 0, 0.5], ["Ga", "1c", 0.5, 0.5, 0]], "relaxed_in": "r²SCAN", "starting_structure": "a calculated one from the Open Quantum Materials Database"}, "values": {"filled_shells": {"V 3d": {"electrons_per_atom": 3.7, "centre_eV": -2.84, "lower_mark_eV": -5.2, "upper_mark_eV": -0.3}, "Rh 4d": {"electrons_per_atom": 8.4, "centre_eV": -3.06, "lower_mark_eV": -5.1, "upper_mark_eV": -1.1}, "Cu 3d": {"electrons_per_atom": 9.7, "centre_eV": -2.49, "lower_mark_eV": -4.2, "upper_mark_eV": -1.0}, "Ga 4s": {"electrons_per_atom": 1.2, "centre_eV": -7.66, "lower_mark_eV": -9.2, "upper_mark_eV": -2.5}, "Ga 4p": {"electrons_per_atom": 2.3, "centre_eV": -4.21, "lower_mark_eV": -6.2, "upper_mark_eV": -1.5}}, "states_at_the_fermi_level_per_eV_per_atom": 0.37, "mean_states_per_eV_per_atom_in_ranges_from_the_fermi_level": {"−1.5 to 0 eV": 0.68, "−0.3 to 0 eV": 0.43, "0 to 0.3 eV": 0.48, "0 to 1.5 eV": 0.8}, "shares_at_the_fermi_level_percent": {"Rh 4d": 56, "V 3d": 28, "Ga 4p": 6, "Cu 3d": 4, "Ga 4s": 1, "the rest": 4}, "states_at_the_fermi_level_per_eV_per_atom_of_its_element": {"V 3d": 0.84, "Rh 4d": 0.41, "Cu 3d": 0.13, "Ga 4s": 0.012, "Ga 4p": 0.086}}, "ground_state": {"method": "r²SCAN", "program": "our DFT code", "energy_above_hull_meV_per_atom": 0, "magnetic_order": "ferromagnetic"}, "notes_on_the_results": {"notes": ["Within 1.5 eV of the Fermi level the density of states, per eV and atom and averaged over about 0.1 eV, is highest (1.48) at +0.55 eV. It stays above half of that from +0.33 to +0.97 eV. Within 1.5 eV of the Fermi level it is lowest (0.37) at the Fermi level.", "The remaining notes are on the crystal's structure and ground state.", "In its magnetic order, a distortion shifts atoms by up to 0.01 Å, which is averaged out in the structure that is given."]}, "run_times": {"this_property": ["Our DFT code, r²SCAN single point with density of states (16 atoms, 6×6×6 k-mesh, 11×11×11 k-mesh for the density of states, spin-polarised): 93 s on 16 vCPUs (AMD EPYC)."]}}